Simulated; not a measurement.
{"material": "amorphous In₆₀Al₄₀ oxide", "nominal_atomic_percent": {"Al": 16.0, "In": 24.0, "O": 60.0}, "how_its_cells_were_made": "The learned potential PET-MAD-S 1.6 cooled 6 melts of about 100 atoms (starting temperature 3200 to 3800 K) at 70 to 83 K/ps, with its pressure corrected to DFT's, to 45% of their starting temperature, and then to 300 K in a few ps. VASP, in r²SCAN+rVV10 without spin, then relaxed each glass's atoms and volume at 0 K. Springs kept the hot anions from pairing. So fast a quench leaves more disorder than a real glass has, and the composition may really crystallise or unmix.", "cell": "Number 4 of 6. One cell's values scatter about the glass's.", "atoms_in_the_cell": {"Al": 16, "In": 24, "O": 60}, "structure": {"method": "A learned potential's quench, last relaxed in r²SCAN+rVV10 by our DFT code.", "cubic_cell_side_angstrom": 10.774, "positions_angstrom": {"Al": [[8.44, 0.13, 3.17], [10.24, 6.4, 5.02], [4.06, 4.7, 5.08], [4.33, 7.68, 6.37], [7.01, 6.2, 10.25], [8.27, 8.11, 1.89], [9.01, 2.0, 10.66], [9.55, 9.01, 6.26], [5.38, 8.69, 9.38], [0.21, 8.82, 3.19], [1.57, 7.16, 9.86], [1.22, 7.41, 7.2], [9.58, 7.83, 9.17], [5.29, 1.48, 7.33], [3.21, 7.01, 3.37], [6.49, 9.83, 5.91]], "In": [[0.42, 10.2, 10.44], [0.33, 1.34, 7.7], [6.54, 2.29, 4.74], [9.48, 3.35, 4.17], [3.0, 10.12, 8.33], [9.65, 5.65, 1.72], [0.71, 1.01, 2.36], [7.51, 6.62, 7.2], [5.58, 0.52, 10.74], [2.77, 9.76, 4.98], [10.61, 4.56, 9.87], [3.22, 9.12, 1.22], [2.88, 2.49, 10.02], [4.18, 5.79, 0.55], [7.01, 5.77, 4.03], [1.63, 4.14, 2.62], [6.94, 3.32, 1.44], [8.16, 3.47, 7.8], [5.87, 9.29, 3.09], [2.6, 2.06, 5.43], [8.17, 10.6, 8.46], [4.97, 4.67, 8.15], [1.32, 4.48, 7.25], [3.9, 1.79, 2.42]], "O": [[1.58, 0.68, 9.3], [2.55, 0.64, 3.73], [3.15, 5.55, 2.42], [8.14, 4.54, 2.82], [9.75, 10.61, 6.94], [9.45, 9.48, 9.72], [9.13, 1.75, 8.85], [4.71, 10.59, 1.92], [4.59, 2.23, 0.42], [9.85, 4.67, 7.94], [2.59, 8.29, 6.5], [2.14, 0.25, 6.55], [2.68, 7.26, 0.37], [7.78, 8.72, 6.43], [7.75, 9.78, 1.95], [3.16, 3.53, 4.06], [4.72, 1.51, 5.66], [1.25, 9.79, 1.55], [5.47, 7.13, 10.11], [10.31, 8.22, 4.85], [4.16, 1.17, 8.61], [1.48, 8.75, 9.08], [7.91, 7.39, 9.02], [5.79, 4.43, 4.9], [2.13, 2.34, 1.38], [0.65, 4.91, 0.97], [10.25, 7.9, 7.48], [8.25, 2.92, 5.77], [4.41, 7.92, 2.47], [4.75, 8.83, 7.75], [1.94, 8.29, 3.59], [1.88, 6.25, 8.39], [0.77, 2.72, 6.24], [1.19, 3.23, 8.98], [10.62, 6.78, 10.09], [4.97, 9.05, 5.2], [10.15, 10.41, 3.39], [3.43, 4.15, 6.66], [7.2, 7.62, 3.26], [5.44, 6.41, 6.94], [3.69, 4.49, 9.75], [0.48, 2.65, 3.53], [3.82, 6.48, 4.93], [6.12, 2.96, 7.65], [8.55, 6.01, 5.5], [7.09, 10.59, 4.4], [6.14, 5.06, 0.68], [0.86, 6.12, 6.01], [8.14, 6.8, 0.73], [8.99, 3.75, 0.18], [5.72, 2.5, 2.9], [6.64, 9.89, 9.67], [10.57, 5.3, 3.68], [9.97, 7.79, 2.22], [10.24, 1.05, 0.64], [7.35, 1.64, 0.25], [8.34, 1.86, 3.15], [7.04, 5.08, 8.77], [6.6, 0.32, 7.12], [4.08, 9.67, 10.19]]}}, "density": {"method": "The volume that VASP's r²SCAN+rVV10 gave after the learned potential's quench.", "known_error": "It was 4% from the measured density (root mean square) in 45 oxide glasses and dense films.", "g_per_cm3": 5.51}, "thermal_conductivity": {"method": "Calculated by the harmonic theory of Allen and Feldman, in r²SCAN+rVV10 without spin, by our plane-wave PAW DFT code. That relaxed the cell's atoms again at its volume, to 0.003 eV/Å, and found its force constants by perturbation theory, at 500 eV and Γ. They were interpolated to 4×4×4 wavevectors, with the long-ranged forces of the Born charges. A mode's diffusivity sums its couplings to the others by the heat flux, and we gave that sum's delta function a Gaussian's standard deviation of 1.2 meV, which is four spacings of the lower half of the modes. The modes have Bose–Einstein statistics, and the structure is frozen at every temperature. Anharmonicity, the long free paths of sound waves, any electrons' heat and a film's interfaces are left out.", "known_error": "It usually reads low, and it failed its check on films. For about 55 bulk oxide glasses at room temperature, it gave a median 0.8 of the measured value, and 0.65 to 1.1 for eight in ten. About a quarter of those were measured as diffusivities, which we multiplied by our own heat capacities. For 19 oxide and nitride films the median was 0.8 too, but that range was 0.5 to 1.6, and it predicted the changes between one laboratory's films no better than assuming none. In–Zn and In–Ga–Zn oxides read 0.45 to 0.75, and no oxide of Hf or Zr could be checked. Other temperatures are nearly unchecked, and the cold values can be much lower still, as Si₃N₄'s was at 100 K.", "at_300_k_w_per_m_k": 0.772, "along_x_y_and_z_at_300_k_w_per_m_k": [0.789, 0.746, 0.781], "by_temperature_w_per_m_k": {"100 K": 0.408, "150 K": 0.55, "200 K": 0.651, "250 K": 0.722, "300 K": 0.772, "400 K": 0.835, "500 K": 0.869, "600 K": 0.89}}, "dielectric_response": {"method": "Perturbation theory in r²SCAN+rVV10 by our DFT code, on a shifted 2×2×2 mesh, with the ions' part from the harmonic modes at Γ. One soft mode can dominate that part in a cell.", "known_error": "These weren't themselves checked against measurements. In 356 oxide cells both constants were a median 2% above those of a method in VASP, whose static constant erred by about 25% against measured oxides. That one was 1.6 to 1.8 times too high for five of nine films with much La or Zr, and only 0.4 to 0.6 of the four highest measured constants, those of Nb₂O₅, SrTa₂O₆, LaLuO₃ and a bismuth borate.", "electronic_dielectric_constant": 3.73, "static_dielectric_constant": 14.5, "mean_born_charges_e": {"Al": 2.77, "In": 3.18, "O": -2.01}}, "run_times": ["r²SCAN+rVV10 relaxation, perturbation theory with a field and Allen–Feldman sums in our DFT code (100 atoms): 515 s on 16 vCPUs (AMD EPYC)."]}